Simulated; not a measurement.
{"formula": "BaTiO3", "space_group": "R3m", "property": "spin–orbit splittings at the band edges", "method": {"name": "r²SCAN with spin–orbit coupling", "program": "dft", "known_error": "In our tests on 11 semiconductors with no atom heavier than tellurium, r²SCAN's split-off energies were typically 5% under the measured ones (in Carrier and Wei, arXiv:cond-mat/0403409), while its gaps are usually too narrow, and its spin splittings have had only one test against measurement (Sakano et al., arXiv:1205.3005)."}, "notes": ["The bands, and so the gap, were made self-consistent with spin–orbit coupling, with no atom moved.", "Coordinates of k are in the reciprocal axes of the conventional cell.", "The remaining notes are on the crystal's structure and ground state.", "The gap in r²SCAN is typically 20 to 30% too narrow, by our tests."], "values": {"r²SCAN_gap_without_the_coupling_eV": 2.87, "r²SCAN_gap_with_the_coupling_eV": 2.86, "valence_top_at": "near k = (0.01, 0.99, 0.5)", "conduction_bottom_at": "Γ", "valence_spin_splitting_meV": 1, "valence_spin_splitting_coefficient_α_eV_Å": 0.05, "conduction_spin_splitting_meV": 0, "conduction_spin_splitting_coefficient_α_eV_Å": "under 0.05"}, "measured": ["Measured on BaTiO3 (phase not stated): band gap 3.41 eV (polycrystal, thermal gap extrapolated to 0 K from high-temperature redox enthalpies, high-temperature equilibrium conductivity).", "Measured on BaTiO3 (perovskite, P4mm): band gap 3.3 eV (approximate).", "Measured on BaTiO3 (tetragonal, P4mm): band gap 3.3 eV."], "structure": {"cell": {"a": 5.68, "c": 6.994}, "sites": [["Ba", "3a", 0, 0, 0], ["Ti", "3a", 0, 0, 0.4866], ["O", "9b", 0.1635, 0.8365, 0.3496]], "relaxed_in": "r²SCAN", "starting_structure": "a measured one from the Crystallography Open Database"}, "ground_state": {"method": "r²SCAN", "program": "dft", "energy_above_hull_meV_per_atom": 0, "magnetic_order": "none"}, "notes_on_the_results": {"notes": ["Without the coupling, the valence edge at the zone-boundary point k = (0, 0, 1.5) has three levels within 22 meV. With it, the second pair of levels there lies 19 meV lower than the first, and the third 33 meV lower. The closest fit to one threefold level has a split-off energy of 18 meV. That doesn't count as a value, since unrelated levels can fit so small an energy by chance.", "Without the coupling, the conduction edge at Γ has three levels within 155 meV. With it, the second pair of levels there lies 12 meV higher than the first, and the third 164 meV higher. The closest fit to one threefold level has a split-off energy of 19 meV. That doesn't count as a value, since unrelated levels can fit so small an energy by chance.", "Spins at the valence edge: the band's two branches lie 1.2 meV apart. The edge lies 0.012 Å⁻¹ from the zone-boundary point k = (0, 0, 1.5), where time reversal makes them meet, and under 1 meV higher than the band there. Near that point they part by 2αk, with a linear coefficient α of 0.05 eV Å across [0 0 1] and next to nothing along it. The spins circle round the point at right angles to k, in Rashba's pattern. Their component along any one axis makes up at most 50% of their squared length, with each direction of k weighted by its splitting squared.", "Spins at the conduction edge: the band's two branches lie within 1 meV of each other. Near Γ they have no splitting that is linear in k, or one with a coefficient under 0.05 eV Å."]}, "run_times": {"this_property": ["r²SCAN+SOC single point with band energies (5 atoms, 128 k-points, with a search for the band edges): 22 s on 4 vCPUs (AMD EPYC)."]}}